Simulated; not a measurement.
{"formula": "SrAs", "space_group": "P-6m2", "property": "orbital make-up of the electronic states", "method": {"name": "r²SCAN+rVV10, with Löwdin's projections of the states", "program": "our DFT code", "known_error": "In our tests on 61 crystals, our DFT code and VASP agreed within 0.05 eV on a centre and 1 point on a share nine times in ten, but another choice of orbitals often changes a share by 10 to 60% of itself, and typically moves a centre by 0.1 eV, or by 0.3 for an early metal's d and 0.7 for a metal's p."}, "notes": ["Our DFT code projects the states on free atoms' orbitals, made orthogonal by Löwdin's method, and our own script averages over energy, so counts and shares are approximate.", "A shell's centre is the mean energy of the middle 80% of its filled states, over all its element's atoms, and its marks are the means around their 10% and 90% points. Its count includes its share of the bonds, so a formally empty shell has one too.", "Energies are from the valence-band top, and states are counted down to −17 eV. A shell may have gaps between its marks, so its centre is a mean and needn't be a level. Weight in a distant band can pull a mark far out, and the centre too.", "The shares of the highest filled and the lowest empty state are means over any states that are degenerate with them. Those within 0.3 eV can differ, since a flatter band nearby can outweigh that state.", "The rest of the states lies in shells that aren't named, such as most elements' outer s, or in no orbital, as between the atoms. Most metals' empty p shells aren't projected on, so their neighbours' counts and shares take in part of that weight.", "The empty d shell of Sr is projected on for the shares, and not for the counts.", "The d shell of Sr is wide enough to take in part of the neighbours' states, so its weight in the filled states can be too high."], "caution": "The crystal's structure or ground state is in some doubt; see the notes after the results.", "structure": {"cell": {"a": 4.836, "c": 6.056}, "sites": [["Sr", "1a", 0, 0, 0], ["Sr", "1d", "1/3", "2/3", 0.5], ["As", "2i", "2/3", "1/3", 0.2167]], "relaxed_in": "r²SCAN+rVV10", "starting_structure": "a calculated one from the Alexandria database"}, "values": {"filled_shells": {"As 4s": {"electrons_per_atom": 1.8, "centre_eV": -9.9, "lower_mark_eV": -11.1, "upper_mark_eV": -8.0}, "As 4p": {"electrons_per_atom": 4.4, "centre_eV": -1.79, "lower_mark_eV": -3.4, "upper_mark_eV": -0.7}}, "shares_within_0.3_eV_of_the_valence_band_top_percent": {"As 4p": 77, "Sr 4d": 22, "the rest": 1}, "shares_within_0.3_eV_of_the_conduction_band_bottom_percent": {"As 4p": 48, "Sr 4d": 29, "As 4s": 17, "the rest": 6}, "shares_of_the_highest_filled_state_percent": {"As 4p": 81, "Sr 4d": 19, "the rest": 1}, "shares_of_the_lowest_empty_state_percent": {"As 4p": 42, "Sr 4d": 30, "As 4s": 20, "the rest": 8}}, "ground_state": {"method": "r²SCAN+rVV10", "program": "our DFT code", "energy_above_hull_meV_per_atom": 31, "magnetic_order": "none"}, "notes_on_the_results": {"notes": ["The remaining notes are on the crystal's structure and ground state.", "The crystal lies 31 meV per atom above another structure of this formula, one from the Materials Project in space group P-62m.", "In r²SCAN+rVV10, a gap as narrow as this crystal's is often half the real one, or less."]}, "run_times": {"this_property": ["Our DFT code, r²SCAN+rVV10 single point with density of states, 2 runs (4 atoms, 245 k-points, 1,521-point k-mesh for the density of states): 20 to 21 s each on 4 vCPUs (AMD EPYC).", "Of these, the runs added for the analysis of the shells (methods run: r²SCAN+rVV10) used 80 vCPU-seconds.", "Of these, the runs added for the analysis of the band edges (methods run: r²SCAN+rVV10) used 84 vCPU-seconds.", "A calculation may also rest on runs that weren't added for it."]}}